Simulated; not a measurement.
{"formula": "Hf4Co3Ru", "space_group": "I4/mmm", "property": "magnetic moments under pressure", "method": {"name": "r²SCAN, from cells of slightly less and more volume with the shape and atoms relaxed, at 0 K", "program": "dft", "known_error": "In our tests of r²SCAN on three strongly magnetic metals, the net moment's fall with pressure was within 12% of the measured one in two of them, but three times too small in YFe₂, and in 29 crystals whose d ln m/d ln V was 1 or more, another meta-GGA found no magnetic order in half, and typically differed by a factor of two in the rest."}, "notes": ["The values leave out spin–orbit coupling.", "The remaining notes are on the crystal's structure and ground state.", "r²SCAN puts the magnetic metals Cr, Fe and Co too low in energy beside many of their compounds, so one that has been made can seem unstable, most of all where that element is among its competing phases.", "r²SCAN can give a metal moments that are too large, or that the real one lacks, and can choose the wrong order."], "values": {"log_moment_slope_with_log_volume": 1.63, "hydrostatic_bulk_modulus_GPa": 164}, "structure": {"cell": {"a": 4.508, "c": 12.757}, "sites": [["Hf", "8g", 0, 0.5, 0.1262], ["Co", "2a", 0, 0, 0], ["Co", "4e", 0, 0, 0.2491], ["Ru", "2b", 0, 0, 0.5]], "relaxed_in": "r²SCAN", "starting_structure": "a calculated one from the Alexandria database"}, "ground_state": {"method": "r²SCAN", "program": "dft", "energy_above_hull_meV_per_atom": 21, "magnetic_order": "ferromagnetic"}, "notes_on_the_results": {"notes": ["With 2% less and more volume (steps of 0.02 in ln V), and the shape and atoms relaxed, in the same magnetic order, the pressure changes by +3.41 and −3.15 GPa, which is a bulk modulus of 164 GPa. Each 1% of volume changes a by 0.34% and c by 0.33%.", "The integral of the spin density's size, which is 0.76 μB per atom, changes by −3.25% when squeezed and by +3.28% when stretched, so d ln m/d ln V is 1.63. The net moment changes by −0.008 and +0.004 μB per formula unit."]}, "run_times": {"this_property": ["r²SCAN relaxation in a fixed cell, 5 runs (8 atoms, 800 k-points, spin-polarised): from 35 s (1 step) to 62 s (3 steps) on 16 vCPUs (Intel Xeon), summing to 3.7 min."]}}